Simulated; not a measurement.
{"material": "amorphous Si₇₇La₁₆Ti₇ oxynitride with 20% N", "family": "silicate, aluminate and oxynitride glasses", "design": {"Al": 0, "Mg": 0, "Sr": 0, "La": 16, "Y": 0, "Sc": 0, "Ta": 0, "Ti": 7, "nitrogen": 20}, "nominal_atomic_percent": {"Si": 28.05, "La": 5.83, "Ti": 2.55, "O": 50.86, "N": 12.71}, "method": "A learned potential (a NEP fitted to r²SCAN) cooled 16 melts of about 399 atoms from 4002 K at 7 K/ps in LAMMPS. Anions were kept from pairing in the melts, and any percentage of N in the name is of the anions. The densities and neighbours are the potential's, at 300 K, over the 16 that stayed amorphous. The mean coordination counts the anions around a cation, which lie within 3.2 Å of La, 2.1 Å of Si and 2.55 Å of Ti, or 0.1 Å more for nitrogen. The neighbours are counted in the same way. The rest are means over small cells, which the potential quenched faster. r²SCAN in the DFT code relaxed the atoms without spin, in a cell whose volume the potential had set, and HSE06 was run on the result. A gap lies between a cell's highest filled and lowest empty levels at Γ, so tail and defect states count. The formation energy is from the elements' crystals and O₂ and N₂ molecules, with no correction. The quench is many orders of magnitude faster than any real melt's, and the glass has no hydrogen or pores, so a deposited film may be denser or lighter. This composition may crystallise, unmix or lose nitrogen when it is really melted.", "check_against_measurements": {"summary": "This method's density was compared with 56 measurements on bulk silicate, aluminate and oxynitride glasses, of which 23 were new after the potential's last refit. It was 4% low on average and 11% low at worst, in the only glass with Ta, and a change between two glasses was off by 3.7% (root mean square). Only one glass had Ti, and every one with nitrogen also had Mg, Sr, Sc, Y or La. The number density is the same quantity over the known mean mass, so it has the same errors. No deposited film was compared, and nor was any gap, formation energy or coordination number.", "properties": {"density": {"bar": "met", "least_change_taken_as_resolved": "8%"}, "number density": {"bar": "met", "least_change_taken_as_resolved": "8%"}}}, "density_g_per_cm3": {"mean": 3.211, "standard_error": 0.013}, "atoms_per_nm3": {"mean": 71.335, "standard_error": 0.299}, "mean_coordination": {"mean": 4.506, "standard_error": 0.011}, "formation_energy_ev_per_atom": {"mean": -2.624, "standard_error": 0.011}, "r2scan_gap_ev": {"mean": 2.712, "standard_error": 0.138}, "hse06_gap_ev": {"mean": 3.856, "standard_error": 0.144}, "each_glass_density_g_per_cm3": [3.181, 3.173, 3.199, 3.217, 3.286, 3.275, 3.239, 3.241, 3.182, 3.22, 3.321, 3.182, 3.231, 3.145, 3.158, 3.12], "neighbours": {"La": {"O": {"number": 5.667, "distance_angstrom": 2.587}, "N": {"number": 1.191, "distance_angstrom": 2.679}}, "Si": {"O": {"number": 2.927, "distance_angstrom": 1.638}, "N": {"number": 1.076, "distance_angstrom": 1.725}}, "Ti": {"O": {"number": 3.313, "distance_angstrom": 1.931}, "N": {"number": 1.356, "distance_angstrom": 1.99}}}, "small_cells": {"asked": 6, "relaxed": 6, "with_hse06": 6, "whose_relaxation_ended_early": 0, "with_crystalline_order": 0}, "run_times": ["a learned potential's quench at 7 K/ps in LAMMPS, 4 melts to a run, 4 runs (398 to 401 atoms): 4,393 to 4,802 s each on 4 vCPUs (AMD EPYC).", "a learned potential's quench of 6 small cells in LAMMPS (80 atoms): 281 s on 4 vCPUs (AMD EPYC).", "r²SCAN relaxation, 6 runs (77 to 82 atoms): 53 to 91 s each on 16 vCPUs (AMD EPYC).", "r²SCAN single point, 6 runs (77 to 82 atoms): 7 to 11 s each on 16 vCPUs (AMD EPYC, Intel Xeon).", "HSE06 single point, 6 runs (77 to 82 atoms): 14 to 24 s each on 16 vCPUs (AMD EPYC)."]}